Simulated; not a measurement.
{"formula": "Cd2SiO4", "space_group": "Fddd", "property": "relaxed structure and ground state", "method": {"name": "r²SCAN", "program": "VASP 6.6.1", "in_general": "The crystal is relaxed with density functional theory in VASP, a plane-wave PAW code, using r²SCAN, a meta-GGA functional, with spin. DFT starts from a learned potential's guess (PET-MAD or PET-OMat) where that lies near the starting structure, and from the starting structure too where the guess goes far. A few collinear magnetic orders are tried wherever a moment survives, and the relaxation keeps the starting symmetry unless such an order lowers it. All this is at 0 K, for perfectly ordered crystals, without zero-point energy, spin–orbit coupling, a Hubbard U or long-range dispersion forces. VASP gives the energies, forces and stresses, and our own optimiser moves the atoms and the cell, with the stress corrected for the finite cutoff."}, "values": {"volume_Å3_per_atom": 12.51, "density_g_per_cm3": 6.01, "formation_energy_eV_per_atom": -2.071, "cohesive_energy_eV_per_atom": 4.65, "band_gap_eV": 2.17, "least_direct_gap_eV": 2.28, "magnetic_order": "none"}, "structure": {"origin_choice": 2, "cell": {"a": 6.012, "b": 9.818, "c": 11.867}, "sites": [["Cd", "16f", 0.125, 0.4407, 0.125], ["Si", "8a", 0.125, 0.125, 0.125], ["O", "32h", 0.0305, 0.2709, 0.4489]], "relaxed_in": "r²SCAN", "starting_structure": "a calculated one from the Materials Project", "before_relaxation": {"space_group": "Fddd", "origin_choice": 2, "cell": {"a": 6.018, "b": 9.836, "c": 11.923}, "sites": [["Cd", "16f", 0.125, 0.4408, 0.125], ["Si", "8a", 0.125, 0.125, 0.125], ["O", "32h", 0.0307, 0.2712, 0.4487]]}}, "notes_on_the_results": {"notes": ["Relaxed Cd₂SiO₄: space group Fddd, 14 atoms in the primitive cell, 12.51 Å³ per atom, 6.01 g/cm³", "Neighbours: Cd has 6 O (2 at 2.20, 2 at 2.38 and 2 at 2.44 Å) [distorted CdO₆ trigonal prism]. Si has 4 O at 1.64 Å [SiO₄ tetrahedron, angles 103 to 115°]. O has 1 Si at 1.64 Å and 3 Cd (1 at 2.20, 1 at 2.38 and 1 at 2.44 Å). The shortest Cd–Si distance is 3.10 Å and Cd–Cd 3.27 Å.", "Formation energy: −2.071 eV per atom, from hcp Cd (space group P6_3/mmc), Si (space group Fd-3m) and O₂ molecules.", "Magnetism: no moments survive from a start with parallel spins.", "Band gap (r²SCAN): 2.17 eV, indirect, from a point near k = (0, 0, 0.67) to Γ. The least direct gap is 2.28 eV, at Γ. Here k is in the reciprocal axes of the conventional cell."]}, "run_times": {"this_calculation": ["VASP, r²SCAN single point, 2 runs (14 atoms): 2.4 min (32 k-points, spin-polarised, light settings) and 3.1 min (108 k-points) on 4 vCPUs (AMD EPYC).", "The learned potential PET-OMat, finite-difference Hessian to precondition DFT's relaxation (14 atoms): 11 s on 4 vCPUs (AMD EPYC).", "VASP, r²SCAN relaxation (14 atoms, 32 k-points, 2 steps): 3.7 min on 4 vCPUs (AMD EPYC).", "VASP, r²SCAN single point with band energies (14 atoms, 63 k-points, bands at 101 k-points): 7.8 min on 4 vCPUs (AMD EPYC).", "Together these used 69 vCPU-minutes."]}}